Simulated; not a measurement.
{"formula": "Ca2ZnSn2", "space_group": "C2/m", "property": "electric field gradients and quadrupole couplings", "method": {"name": "r²SCAN", "program": "dft", "known_error": "In our tests on 74 crystals, 83 quadrupole couplings of various elements lay typically 10% from the measured ones, and within 25% four times in five, though small ones can be far off."}, "notes": ["The gradients are for atoms at rest. Vzz is the tensor's principal value of largest size. A coupling is the size of eQVzz/h, for the isotope's tabulated quadrupole moment Q (Stone, IAEA, INDC(NDS)-0833, 2021). A site's number counts its element's sites in the structure's order.", "Spin–orbit coupling is left out, which can move the gradients at and beside Sn. In our tests it moved some heavy elements' by next to nothing, and Bi's in Bi₂Se₃ by over half."], "caution": "Some of these results are doubtful; see the notes after them.", "structure": {"cell": {"a": 11.258, "b": 4.773, "c": 11.161, "beta": 118.15}, "sites": [["Ca", "4i", 0.0122, 0, 0.3331], ["Ca", "4i", 0.18, 0, 0.1031], ["Zn", "4i", 0.2827, 0, 0.6502], ["Sn", "4i", 0.3535, 0, 0.4366], ["Sn", "4i", 0.4771, 0, 0.1199]], "relaxed_in": "r²SCAN", "starting_structure": "a calculated one from the Alexandria database"}, "values": {"sites": {"Ca1": {"Vzz_1e21_V_per_m2": 1.68, "asymmetry": 0.07, "isotope": "43Ca", "quadrupole_coupling_size_MHz": 1.66, "highest_NQR_line_MHz": 0.355}, "Ca2": {"Vzz_1e21_V_per_m2": 0.87, "asymmetry": 0.23, "isotope": "43Ca", "quadrupole_coupling_size_MHz": 0.855, "highest_NQR_line_MHz": 0.182}, "Zn": {"Vzz_1e21_V_per_m2": -2.06, "asymmetry": 0.19, "Vzz_axis": "towards a neighbouring Sn", "isotope": "67Zn", "quadrupole_coupling_size_MHz": 6.06, "highest_NQR_line_MHz": 1.81}, "Sn1": {"Vzz_1e21_V_per_m2": 12.3, "asymmetry": 0.51}, "Sn2": {"Vzz_1e21_V_per_m2": 17.4, "asymmetry": 0.86}}}, "ground_state": {"method": "r²SCAN", "program": "dft", "energy_above_hull_meV_per_atom": 34, "magnetic_order": "none"}, "notes_on_the_results": {"notes": ["At Ca1, Ca2, Sn1 and Sn2, a coarser mesh of k-points may change the gradient by up to a quarter, or by 0.04 × 10²¹ V/m² where it is small.", "Where the asymmetry is near 1, Vzz's sign and axis say little."]}, "run_times": {"this_property": ["r²SCAN single point with electric field gradients, 2 runs (10 atoms): 32 s (1,512 k-points) and 46 s (810 k-points) on 16 vCPUs."]}}